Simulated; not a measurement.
{"formula": "Cu6Au2Al", "space_group": "C2/m", "property": "optical response and colour of a metal", "method": {"name": "r²SCAN", "program": "dft", "known_error": "In our tests on 21 metals, its reflectance near 633 nm missed the measured one by 4 percentage points in the median, but by 19 to 28 in copper, TiN and AuAl₂, and in an earlier test by 38 in VN."}, "notes": ["The spectrum is that of independent particles, without local fields or spin–orbit coupling. The free electrons' damping isn't calculated, but taken as 0.1 eV. The transitions between bands are smeared by 0.1 eV, and their lifetimes, which would smooth peaks and dips, are left out.", "A reflectance is a flat surface's at normal incidence, and the colour is that of its mirror reflection in daylight. They and ε are means over polarisations. The film is free-standing and has that mean ε, and the sunlight is AM1.5G. The sphere is far smaller than the wavelength, and a value for a range is a mean over photon energy.", "r²SCAN puts the filled d bands of Cu and Au too high, so any transitions from them begin too low, in a true metal by some tenths of an eV.", "The lowest plasmon is taken as the first energy at which ε₁ rises through zero with an ε₂ under 2, or under 5 if that zero is sharp."], "structure": {"cell": {"a": 5.879, "b": 12.037, "c": 3.589, "beta": 106.87}, "sites": [["Cu", "4i", 0.3428, 0, 0.1723], ["Cu", "8j", 0.1573, 0.3489, 0.3341], ["Au", "4g", 0, 0.1618, 0], ["Al", "2c", 0, 0, 0.5]], "relaxed_in": "r²SCAN", "starting_structure": "a calculated one from the Alexandria database"}, "values": {"unscreened_plasma_energy_of_free_electrons_eV": 7.26, "least_unscreened_plasma_energy_over_polarisations_eV": 6.72, "polarisation_of_plasmon_and_onset": "in the direction in which the crystal conducts best", "lowest_plasmon_eV": null, "interband_onset_eV": null, "reflectance_percent": {"450 nm": 55, "550 nm": 69, "633 nm": 78, "650 nm": 79}, "permittivity_at_633_nm": {"ε1": -15, "ε2": 9.5}, "interband_ε2": {"0.5 eV": 79, "0.75 eV": 39, "1 eV": 28, "1.25 eV": 23, "1.5 eV": 16, "2 eV": 8.8, "3 eV": 8.1, "5 eV": 5.5}, "plasmonic_quality_−ε1/ε2_at_633_nm": 1.5, "colour_CIELAB": {"L*": 87, "a*": 2, "b*": 12, "C*": 12}, "sunlight_absorbed_by_an_opaque_piece_percent": 23, "daylight_through_a_10_nm_film_percent": 37, "width_of_hyperbolic_range_eV": 0.0, "absorption_of_a_small_sphere_in_water_um2_per_um3": {"400 to 700 nm": 24, "700 to 1350 nm": 2.1}, "mean_interband_ε2_from_800_to_2500_nm": 32}, "ground_state": {"method": "r²SCAN", "program": "dft", "energy_above_hull_meV_per_atom": 75, "magnetic_order": "none"}, "notes_on_the_results": {"notes": ["The free electrons' plasma energy is 7.26 eV (7.8 at 51° from c, 7.3 along b and 6.7 at 34° from a). The plasmon is given for light polarised in the direction in which the crystal conducts best. That polarisation's ε₁ first rises through zero at 9.59 eV, but with an ε₂ of 2.2 that is too damped to count as a plasmon. With such a loss a zero counts only if its width is under a fifth of its energy, and this one's width is 7.67 eV. That polarisation has no plasmon up to 21 eV.", "For light polarised in the direction in which the crystal conducts best, the ε₂ of the transitions between bands is already over 1 at 0.3 eV, the lowest energy that is looked at, so no onset is given.", "At 633 nm, depending on the polarisation, the reflectance runs from 75 to 80%, a contrast of 4 points by the unrounded values.", "The absorption of a small sphere of it in water has no strong, clear peak between 0.5 and 5 eV, but rises to 90 μm² per μm³ by 5 eV. The sphere's plasmon needs ε₁ near −3.5 and a small ε₂."]}, "run_times": {"this_property": ["r²SCAN single point with independent-particle optics (9 atoms, 480 k-points, 119 bands, k·p interpolation between the k-points): 3.3 min on 4 vCPUs (Intel Xeon)."]}}